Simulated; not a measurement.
{"formula": "Co3N", "space_group": "P6_322", "property": "magnetocrystalline anisotropy and orbital moments", "method": {"name": "r²SCAN with spin–orbit coupling, in the projected form, by second variation, summed by tetrahedra, without the spins' canting", "program": "dft", "known_error": "On 20 ferromagnetic metals in our tests, given their measured structures and orders, it had the measured easy direction for 16 and the anisotropy constant within a factor of two for 10, but another order can reverse its sign. r²SCAN has no unique form for spins that can tilt. On 60 random magnets with small cells, in the DFT code but with smearing, older PAW data and coarser k-meshes, the spin–orbit part in its multicollinear form, which we trust less, differed from the projected form's by a median of 21%, and had the other sign for 6."}, "notes": ["The anisotropy is for 0 K, and includes the dipolar energy. We haven't tested the orbital moments against measurements.", "The remaining notes are on the crystal's structure and ground state.", "r²SCAN can give a metal moments that are too large, or that the real one lacks, and can choose the wrong order.", "r²SCAN puts the magnetic metals Cr, Fe and Co too low in energy beside many of their compounds, so this crystal's energy above the hull may be too high."], "caution": "The crystal's structure or ground state is in some doubt; see the notes after the results.", "structure": {"cell": {"a": 4.538, "c": 4.339}, "sites": [["Co", "6g", 0.3263, 0, 0], ["N", "2c", "1/3", "2/3", 0.25]], "relaxed_in": "r²SCAN", "starting_structure": "a calculated one from the Materials Cloud three-dimensional crystals database, as copied in the data set Massive Atomic Diversity"}, "values": {"anisotropy_constant_MJ_per_m3": -0.22, "anisotropy_energy_meV_per_magnetic_atom": -0.018, "easy_plane_at_right_angles_to": "c", "direction_is_clear_of_the_k_point_error": true, "orbital_moments_μB": {"spins along c": {"Co": 0.044, "N": 0.004}, "spins along [1 −1 0]": {"Co": 0.051, "N": 0.004}}}, "ground_state": {"method": "r²SCAN", "program": "dft", "energy_above_hull_meV_per_atom": 174, "magnetic_order": "antiferromagnetic"}, "notes_on_the_results": {"notes": ["In the calculated order, spins are parallel out to 2.56 Å, and opposed in half of the Co–Co pairs at 2.63 Å and in none at 2.65 Å. The real crystal's pattern can be another.", "Spin–orbit coupling is added to the collinear state by second variation. In r²SCAN the spin moments within atomic spheres are Co ±1.36; N ±0.05 and 0.00 μB.", "The spins lie in the plane at right angles to c. Along c they cost 0.0180 meV per magnetic atom more, so K = −0.223 MJ/m³, to within about 0.077 from the k-points and how they are summed.", "In meV per magnetic atom, the energy along [1 −1 0] less that along c is made of +0.016 from spin–orbit coupling in second variation with smearing, +0.012 from removing the smearing and −0.046 from the dipolar fields between the atoms (without a sample's shape). Half the change in each element's spin–orbit energy is Co +0.019, N −0.001. That splits what two elements cause together equally between them, and would add up to the first part if second order were exact. The shares leave out what removing the smearing adds, so they are at best a rough guide to which element causes the anisotropy.", "Orbital moments are means over a site's atoms, projected on orthogonalised (Löwdin) atomic orbitals, in second variation, and positive where parallel to the atom's spin.", "The dipolar part is summed over the spin density of the run without spin–orbit coupling. It leaves out each atom's field on itself, taking an atom to be all the points that lie nearest to it. With touching spheres as the atoms, it would be −0.045 meV per magnetic atom, in place of −0.046.", "In its projected form, r²SCAN sees the spin density only along the direction that is being tested, so a tilt of the spins away from that direction has no exchange field. Symmetry lets the spins cant when they lie along some of these directions. The projected form leaves out the energy of that canting, which can exceed the whole anisotropy, and reverse its sign.", "The finest k-mesh has 8,640 points. The directions' energies are summed on it by tetrahedra, which have no smearing but converge more slowly with the k-mesh. The density, the spin and orbital moments and the elements' shares have a Gaussian smearing of 0.1 eV. The PAW data and the cutoff, of 561 eV, are the defaults of the DFT code.", "The remaining notes are on the crystal's structure and ground state.", "In its magnetic order, a distortion shifts atoms by up to 0.03 Å, which is averaged out in the structure that is given."]}, "run_times": {"this_property": ["r²SCAN single point (16 atoms, 320 k-points, spin-polarised): 23 s on 8 vCPUs (Intel Xeon).", "NumPy and SciPy, dipolar sum over the spin density: 5 s on 8 vCPUs (Intel Xeon).", "r²SCAN single point with force-theorem magnetic anisotropy, continued from the converged state, 2 runs (16 atoms, 320 k-points, spin-polarised): 6.7 min (2,560-point k-mesh for the non-self-consistent bands) and 16 min (8,640-point k-mesh for the non-self-consistent bands) on 8 vCPUs (Intel Xeon).", "Together these used 3.2 vCPU-hours."]}}